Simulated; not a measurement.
{"formula": "K4CdNp3O12", "space_group": "Im-3m", "property": "band gap", "method": {"name": "HSE06, without phonons or spin–orbit coupling", "program": "dft", "known_error": "We have no test on such magnets, and in our tests on four magnetic dioxides of actinides HSE06 missed the measured gap by 0.3 eV on average."}, "notes": ["Spin–orbit coupling, which is left out, splits a partly filled f shell, and may change this gap markedly.", "The remaining notes are on the crystal's structure and ground state.", "A partly filled 5f shell has several states in r²SCAN, and a calculation can end in one that is up to 0.1 eV per atom above the lowest, with another gap and another ranking of the magnetic orders.", "The ground state's moments on neptunium are the spins alone, without the orbital moments that spin–orbit coupling brings. The real moments on neptunium, and their order, may be quite different, or they may vanish.", "r²SCAN puts the filled 5f levels of neptunium too high and the empty ones too low, so the real gap may be much wider than r²SCAN's, as it was by 1.5 to 2 eV in our tests of three dioxides.", "r²SCAN can choose the wrong magnetic order, or give one to a crystal that really has none."], "caution": "The crystal's structure or ground state is in some doubt; see the notes after the results.", "values": {"band_gap_eV": 3.43, "gap_type": null, "least_direct_gap_eV": null, "band_gap_with_spin_orbit_eV": null}, "structure": {"cell": {"a": 8.5}, "sites": [["K", "8c", 0.25, 0.25, 0.25], ["Cd", "2a", 0, 0, 0], ["Np", "6b", 0, 0.5, 0.5], ["O", "12d", 0.25, 0, 0.5], ["O", "12e", 0.2723, 0, 0]], "relaxed_in": "r²SCAN", "starting_structure": "a calculated one from the Alexandria database"}, "ground_state": {"method": "r²SCAN", "program": "dft", "energy_above_hull_meV_per_atom": 0, "band_gap_eV": 1.72, "band_gap_with_spin_orbit_eV": 1.2, "magnetic_order": "antiferromagnetic"}, "notes_on_the_results": {"notes": ["Whether the gap is direct is left open, since the calculated cell, of 40 atoms, is nearly 8 copies of a smaller one, whose bands it folds together.", "HSE06 with spin–orbit coupling isn't set up here for magnets. The change that the coupling makes in r²SCAN would leave a gap of 2.91 eV, but what it does to this partly filled shell there needn't hold in HSE06.", "The remaining notes are on the crystal's structure and ground state.", "The ground state's band edges weren't searched for again with spin–orbit coupling, so its gap with that may be too wide."]}, "run_times": {"this_property": ["HSE06 single point with band energies, 2 runs (40 atoms, 3×3×3 k-mesh, bands at 3 k-points, spin-polarised): 4.2 to 10 min each on 32 vCPUs (Intel Xeon).", "PBEsol+U single point, 2 runs (40 atoms, 4 k-points, spin-polarised): 19 to 30 s each on 4 vCPUs (Intel Xeon).", "PBEsol+U search for the lowest filling of the orbitals (40 atoms, 4 k-points, spin-polarised, light settings): 59 s on 4 vCPUs (Intel Xeon).", "Together these used 7.7 vCPU-hours."]}}